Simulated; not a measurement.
{"series": "Core levels after adsorption of NHx on Ru(0001), with a quarter layer of O in hcp hollows (2×2)", "what_changes": "the number of H", "about": "These values are gathered from the members' own records, and the series may have further members that aren't given here. A pair of members is compared in the methods that have both. The methods disagree on it if two put it in opposite orders, each by more than any stated margin, and it's otherwise too close to tell if one is within that margin. Signs are counted likewise. A percentage is null where the mean size is within the margin. Agreement between methods doesn't show that they're right.", "quantities": [{"quantity": "N 1s binding energy from the Fermi level, in eV", "methods_and_checks": ["Plane-wave PAW DFT in VASP 6.6.1, as the difference of total energies with and without a core hole, corrected on a surface for the hole's periodic images. Each functional takes the same structure, which r²SCAN+rVV10 in our DFT code relaxed, mostly from a learned potential's proposal. Each element's binding energies are tied to one measured line, so the functionals' agreement on their size shows little, and it's their changes between members that test them. The runs have a frozen core, and on our test molecules r²SCAN's 2p shifts of Al, Si, P and S were on average 6 to 7% larger than all-electron PySCF's, by up to 0.6 eV, and some metals' were off by as large a share or more. A small shift whose initial- and final-state parts nearly cancel can be off by a larger one. A member with unlike atoms of an element gives the sort that its note names. Unless the quantity names an element, that atom can be of another element from one member to the next, as the one that binds comes first. Outside metals each face has its own zero, its vacuum level, so a change of binding energy between faces includes that of their potentials, and spectra wouldn't show it as it stands. Members can differ in their site and coverage, and their own records have the known errors."], "members": [{"member": "N", "note": "1s of N, bonded to 3 Ru of the surface", "r²SCAN": 396.86, "RPBE": 396.97, "PBEsol": 397.18}, {"member": "NH", "note": "1s of N in NH, bonded to H, and to 3 Ru of the surface", "r²SCAN": 397.41, "RPBE": 397.53, "PBEsol": 397.71}, {"member": "NH2", "note": "1s of N in NH2, bonded to 2 H, and to 2 Ru of the surface", "r²SCAN": 397.89, "RPBE": 397.99, "PBEsol": 398.08}, {"member": "NH3", "note": "1s of N in NH3, bonded to 3 H, and to Ru of the surface", "r²SCAN": 400.11, "RPBE": 400.13, "PBEsol": 400.06}], "agreement": {"margin": 0.1, "all methods": {"on_each_member's_sign": {"agree": 4, "disagree": 0}, "on_each_pair's_order": {"agree": 6, "disagree": 0}}, "RPBE against r²SCAN": {"on_each_member's_sign": {"agree": 4, "disagree": 0}, "on_each_pair's_order": {"agree": 6, "disagree": 0}, "mean_difference": 0.0875, "mean_absolute_difference_as_percent_of_the_mean_size": 0.0, "mean_absolute_difference_in_changes_between_members_as_percent_of_their_mean_size": 3.0}, "PBEsol against r²SCAN": {"on_each_member's_sign": {"agree": 4, "disagree": 0}, "on_each_pair's_order": {"agree": 6, "disagree": 0}, "mean_difference": 0.19, "mean_absolute_difference_as_percent_of_the_mean_size": 0.1, "mean_absolute_difference_in_changes_between_members_as_percent_of_their_mean_size": 11.9}}}, {"quantity": "shift from the substrate's own line, of a surface atom that the species has changed, in eV", "methods_and_checks": ["Plane-wave PAW DFT in VASP 6.6.1, as the difference of total energies with and without a core hole, corrected on a surface for the hole's periodic images. Each functional takes the same structure, which r²SCAN+rVV10 in our DFT code relaxed, mostly from a learned potential's proposal. Each element's binding energies are tied to one measured line, so the functionals' agreement on their size shows little, and it's their changes between members that test them. The runs have a frozen core, and on our test molecules r²SCAN's 2p shifts of Al, Si, P and S were on average 6 to 7% larger than all-electron PySCF's, by up to 0.6 eV, and some metals' were off by as large a share or more. A small shift whose initial- and final-state parts nearly cancel can be off by a larger one. A member with unlike atoms of an element gives the sort that its note names. Unless the quantity names an element, that atom can be of another element from one member to the next, as the one that binds comes first. Outside metals each face has its own zero, its vacuum level, so a change of binding energy between faces includes that of their potentials, and spectra wouldn't show it as it stands. Members can differ in their site and coverage, and their own records have the known errors."], "members": [{"member": "N", "note": "3d5/2 of surface Ru bonded to 9 Ru, and to N of the species", "r²SCAN": -0.08, "RPBE": -0.09, "PBEsol": -0.08}, {"member": "NH", "note": "3d5/2 of surface Ru bonded to 9 Ru, and to N of the species", "r²SCAN": -0.26, "RPBE": -0.25, "PBEsol": -0.24}, {"member": "NH2", "note": "3d5/2 of surface Ru bonded to 9 Ru, and to N of the species", "r²SCAN": -0.25, "RPBE": -0.23, "PBEsol": -0.21}, {"member": "NH3", "note": "3d5/2 of surface Ru bonded to 9 Ru, and to N of the species", "r²SCAN": -0.27, "RPBE": -0.25, "PBEsol": -0.22}], "agreement": {"margin": 0.1, "all methods": {"on_each_member's_sign": {"agree": 3, "disagree": 0, "too_close_to_tell": 1}, "on_each_pair's_order": {"agree": 3, "disagree": 0, "too_close_to_tell": 3}}, "RPBE against r²SCAN": {"on_each_member's_sign": {"agree": 3, "disagree": 0, "too_close_to_tell": 1}, "on_each_pair's_order": {"agree": 3, "disagree": 0, "too_close_to_tell": 3}, "mean_difference": 0.01, "mean_absolute_difference_as_percent_of_the_mean_size": 7.0, "mean_absolute_difference_in_changes_between_members_as_percent_of_their_mean_size": null}, "PBEsol against r²SCAN": {"on_each_member's_sign": {"agree": 3, "disagree": 0, "too_close_to_tell": 1}, "on_each_pair's_order": {"agree": 3, "disagree": 0, "too_close_to_tell": 3}, "mean_difference": 0.0275, "mean_absolute_difference_as_percent_of_the_mean_size": 12.8, "mean_absolute_difference_in_changes_between_members_as_percent_of_their_mean_size": null}}}]}